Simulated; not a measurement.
{"formula": "Na4Ag", "space_group": "I4_1/a", "property": "electric field gradients and quadrupole couplings", "method": {"name": "r²SCAN", "program": "dft", "known_error": "In our tests on 74 crystals, 83 quadrupole couplings of various elements lay typically 10% from the measured ones, and within 25% four times in five, though small ones can be far off."}, "notes": ["The gradients are for atoms at rest. Vzz is the tensor's principal value of largest size. A coupling is the size of eQVzz/h, for the isotope's tabulated quadrupole moment Q (Stone, IAEA, INDC(NDS)-0833, 2021)."], "caution": "Some of these results are doubtful; see the notes after them.", "structure": {"origin_choice": 2, "cell": {"a": 6.634, "c": 14.642}, "sites": [["Na", "16f", 0.1476, 0.0162, 0.2959], ["Ag", "4a", 0, 0.25, 0.125]], "relaxed_in": "r²SCAN", "starting_structure": "a calculated one from the Alexandria database"}, "values": {"sites": {"Na": {"Vzz_1e21_V_per_m2": 0.44, "asymmetry": 0.6, "Vzz_axis": "at 87° to its shortest bond (to Ag)", "isotope": "23Na", "quadrupole_coupling_size_MHz": 1.1, "highest_NQR_line_MHz": 0.582}, "Ag": {"Vzz_1e21_V_per_m2": -0.32, "asymmetry": 0.0}}}, "ground_state": {"method": "r²SCAN", "program": "dft", "energy_above_hull_meV_per_atom": 68, "magnetic_order": "none"}, "notes_on_the_results": {"notes": ["At Ag, a coarser mesh of k-points may change the gradient by up to a quarter, or by 0.04 × 10²¹ V/m² where it is small.", "The remaining notes are on the crystal's structure and ground state.", "Another structure of this formula, one from Alexandria in space group Ibam, lies 38 meV per atom below the crystal."]}, "run_times": {"this_property": ["r²SCAN single point with electric field gradients, 2 runs (10 atoms): 9 s (600 k-points) and 16 s (1,600 k-points) on 16 vCPUs."]}}